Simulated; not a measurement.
{"formula": "Cs4Y3NpS8", "space_group": "R-3m", "property": "magnetic ground state among collinear orders", "method": {"name": "r²SCAN+rVV10", "program": "dft", "known_error": "On compounds of Ce, Yb and the actinides in our tests, it told rightly whether a magnet has a net moment or is an antiferromagnet in 29 of 41, and gave moments to 30 of 43 that have no magnetic order."}, "notes": ["The moments are spins alone, and a site's is that within a sphere whose radius is about 0.4 of its atom's shortest bond.", "A partly filled 5f shell has several states in r²SCAN, and a calculation can end in one that is up to 0.1 eV per atom above the lowest, with another gap and another ranking of the magnetic orders.", "The moments on neptunium are the spins alone, without the orbital moment, which opposes the spin and is usually as large or larger. The real moments on neptunium, and their order, may be quite different, or they may vanish.", "r²SCAN puts the filled 5f levels of neptunium too high and the empty ones too low, so the real gap may be much wider than r²SCAN's.", "The nearest spins form triangles, whose three spins can't all be opposed. So a non-collinear order, which this search leaves out, may be lower."], "caution": "Some of these results are doubtful; see the notes after them.", "values": {"magnetic_order": "antiferromagnetic", "kind_of_order_is_decided_in_this_method": false, "net_moment_μB_per_formula_unit": 0.0, "site_moments_μB": {"Np": [3.62, -3.62]}, "list_of_orders": [{"order": "the ground state's order (spins opposed in 2/3 of the Np–Np pairs at 8.19 Å and 2/3 at 9.31 Å)", "energy_meV_per_magnetic_atom": -1.0}, {"order": "spins opposed in 1/3 of the Np–Np pairs at 8.19 Å and 1/6 at 9.31 Å", "energy_meV_per_magnetic_atom": -0.7}, {"order": "spins opposed in none of the Np–Np pairs at 8.19 Å and all at 9.31 Å", "energy_meV_per_magnetic_atom": -0.1}, {"order": "parallel spins", "energy_meV_per_magnetic_atom": 0}]}, "structure": {"cell": {"a": 8.189, "c": 24.051}, "sites": [["Cs", "3a", 0, 0, 0], ["Cs", "9e", 0.5, 0, 0], ["Y", "9d", 0.5, 0, 0.5], ["Np", "3b", 0, 0, 0.5], ["S", "6c", 0, 0, 0.2276], ["S", "18h", 0.1638, 0.8362, 0.1054]], "relaxed_in": "r²SCAN+rVV10", "starting_structure": "a calculated one from the Alexandria database"}, "ground_state": {"method": "r²SCAN+rVV10", "program": "dft", "energy_above_hull_meV_per_atom": 5}, "notes_on_the_results": {"notes": ["By their coarse meshes of k-points, the list's energies can be several meV off.", "The magnetic order is undecided, since the lowest states are too close to rank with confidence. One of them has a net moment of 4.0 μB per formula unit, and the values are for another. Spins are opposed in 2/3 of the Np–Np pairs at 8.19 Å and in 2/3 at 9.31 Å. The spins form alternating (012) layers, 6.1 Å apart. With its spins parallel, the net moment is 4.00 μB per formula unit, which counts the spin outside the spheres too.", "This is the lowest state found from five collinear starts. The list's distances and energies, per Np, are from rougher runs with fewer k-points, on the structure relaxed from parallel spins. With the full k-points, and relaxed only where that promised a gain, this state lies 0.8 meV per Np below parallel spins. Relaxing this order promised next to no gain, so its structure is the one to which the parallel start relaxed. The gap depends on the order: in r²SCAN+rVV10 and on the same k-points, another state, with a net moment of 4.0 μB per formula unit, has a gap that is 0.12 eV narrower. The list leaves out further states, from +9.2 up.", "Its bands and formation energy have no values with spin–orbit coupling, since the further runs for that didn't find the crystal's gap again, even without the coupling.", "The sizes of their spin moments in μB with the coupling, and in brackets without it, are: Np 3.47 (3.64)."]}}